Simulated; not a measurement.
{"formula": "TlInCr2O8", "space_group": "P-3m1", "property": "refractive index and optical absorption", "method": {"name": "r²SCAN by independent particles, moved to HSE06's gap, without excitons, local fields, phonons or spin–orbit coupling", "program": "dft", "known_error": "In our tests on 54 crystals with direct gaps over 1.2 eV, it missed the refractive index measured below the gap by 3% on average, while Abbe numbers were about a quarter too high, and absorption near the edge was often only half the measured."}, "notes": ["If p, d or f levels of Tl form a band edge, spin–orbit coupling mixes them, which can brighten a weak or forbidden transition, though not one that parity forbids.", "The chromate ion also absorbs light below this gap, by an excitation within the ion, so the gap is no edge of absorption. The onsets and the Abbe number are then too high, and the index too low.", "The onsets share the error of HSE06's gap. We have no test on chromates, and in our tests on 35 oxides of other early transition metals with wide gaps, HSE06 lay 1.0 eV above the measured edge of absorption on average.", "The remaining notes are on the crystal's structure and ground state.", "In a chromate or an alkali metal's vanadate, the gap in r²SCAN can be too wide, as four were by 15 to 23% in our tests."], "structure": {"cell": {"a": 5.599, "c": 7.5}, "sites": [["Tl", "1a", 0, 0, 0], ["In", "1b", 0, 0, 0.5], ["Cr", "2d", "1/3", "2/3", 0.2539], ["O", "2d", "1/3", "2/3", 0.0412], ["O", "6i", 0.1717, 0.8283, 0.3238]], "relaxed_in": "r²SCAN", "starting_structure": "a calculated one from the Alexandria database"}, "values": {"refractive_index_at_long_wavelengths": 2.03, "electronic_permittivity": 4.13, "refractive_index_at_589_nm": 2.12, "refractive_index_at_589_nm_by_polarisation": {"across c": 2.12, "along c": 2.13}, "birefringence_at_long_wavelengths": 0.021, "birefringence_at_589_nm": 0.012, "abbe_number": 15, "onset_of_direct_absorption_at_1_per_μm_eV": 4.11, "onset_above_band_gap_eV": 0.09, "onset_of_direct_absorption_at_10_per_μm_eV": 4.17, "direct_absorption_at_589_nm_per_μm": 0, "efficiency_of_an_ideal_solar_cell_0.5_μm_thick_by_direct_absorption_percent": 0.0}, "ground_state": {"method": "r²SCAN", "program": "dft", "energy_above_hull_meV_per_atom": 12, "magnetic_order": "none"}, "notes_on_the_results": {"notes": ["Every transition is moved up by 0.99 eV, which makes the least direct gap 4.09 eV, as in HSE06. The band gap in HSE06 is 4.03 eV, and without phonons nothing is absorbed between the two.", "The transition across r²SCAN's least direct gap, at M, is forbidden or nearly so: its Kane energy 2|p|²/m is under 0.01 eV. The first transition at that point whose mean Kane energy is 1 eV or more lies 2.82 eV higher. But absorption is strong just above that gap, so the transition across the least direct gap doesn't describe the edge.", "The polarisations' onsets lie close together: their spread, from where one reaches 1 per μm to where all do, is 0.03 eV.", "Up to 11 eV, the mean ε₂, smoothed by 0.1 eV, has 5 peaks, of which the lowest in energy and the most prominent are 7.1 at 4.5 eV, 4.5 at 5.7 eV, 5.5 at 6.6 eV and 5.7 at 9.3 eV.", "The remaining notes are on the crystal's structure and ground state.", "The crystal lies 12 meV per atom above another structure of this formula, one from our own calculations in space group C2/m."]}, "run_times": {"this_property": ["HSE06 single point with band energies (12 atoms, 36 k-points, bands at 4 k-points): 21 s on 16 vCPUs (Intel Xeon).", "r²SCAN single point with independent-particle optics (12 atoms, 100 k-points, 103 bands, k·p interpolation between the k-points): 58 s on 4 vCPUs (Intel Xeon).", "r²SCAN single point with independent-particle optics (12 atoms, 100 k-points, 1 k-point for the optics, 31 empty bands): 18 s on 4 vCPUs (Intel Xeon).", "Together these used 11 vCPU-minutes."]}}